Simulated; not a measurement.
{"molecule": "MoCpH(CO)3", "what": "The cross section and rate for the ionisation of tricarbonyl(cyclopentadienyl)hydridomolybdenum by electrons, with its polarisability, in the gas", "formula": "C8H6MoO3", "ligands": {"Cp": "cyclopentadienyl", "CO": "carbonyl"}, "about": "Each species is calculated as one molecule in vacuum, in its lowest form found. Molecules are chosen to fill series, and some have never been made.", "series": ["The ions of MoCp(CO)3X, in the gas", "The ions of MoCpH(CO)ₙ, in the gas"], "method": {"structure": "The lowest form found of the neutral, a singlet, from starts that the learned potential OrbMol-v2 proposed. It was relaxed in ωB97X-D3(BJ), in PySCF.", "cross_section": "The binary-encounter-Bethe (BEB) model of Kim and Rudd (Phys. Rev. A 50, 3954), a formula with no fitted constant, on the binding and kinetic energies of Hartree–Fock orbitals from PySCF 2.15.1. Those are in def2-TZVP. The level with the largest share (99%) of the orbital that ωB97X-D3(BJ)'s ion lacks is moved to ωB97M-V's vertical ionisation energy, as is any that lies above that, and the others keep Hartree–Fock's energies, which are often too deep. The rates depend strongly on those levels, so they're rougher than the peak. It's the total over all the ions that a collision gives, but leaves out excitation followed by autoionisation. Orbitals of like energies are listed together. Atoms beyond Ne have that basis uncontracted, and SBKJC core potentials, after Huo and Kim (Chem. Phys. Lett. 319, 576). Ionisation from those cores is left out.", "on_G₀W₀'s_levels": "The same sum, on ωB97X-D3(BJ)'s orbitals in that basis, with their binding energies from PySCF's G₀W₀ (density-fitted, by analytic continuation), and with no level moved. Each estimates a band of the photoelectron spectrum, without spin–orbit coupling, though beyond about 20 eV a real band often breaks up into satellites. Levels that DFT puts deeper than 40 eV only keep DFT's energies, and are marked so. A level's make-up is Löwdin's, in the free atoms' orbitals.", "dipole_and_polarisability": "ωB97M-V without its VV10 term, in PySCF, with all electrons in x2c-TZVPPall and diffuse functions. The polarisability is the electronic part alone, from the dipole in small static fields."}, "checks_against_measurements": ["On 1 measured peak cross section of a transition metal's compound, BEB on Hartree–Fock's levels is off by 0.30 Å² (2.0%), but that is too few to judge. BEB on G₀W₀'s levels is off by 9.7%.", "The rates, and the cross sections away from the peak, aren't checked.", "On 23 measured first photoelectron bands of transition metals' compounds (mostly closed shells), G₀W₀ is off by a mean of 0.25 eV (2.6%) and at most 0.7 eV, which passes the limit of 5% that was set beforehand. Their deeper levels aren't checked.", "On 16 measured polarisabilities (of hydrides, halides, three metallocenes and OsO4), ωB97M-V is off by a mean of 0.31 Å³ (3.6%), which passes the limit of 6% that was set beforehand, as do its trends. It had no case like this one, so this counts as unchecked."], "vertical_ionisation_energy_eV": {"ωB97M-V": 7.88, "PBE0-D3(BJ)": 8.0, "r²SCAN-D4": 8.06, "B2GP-PLYP-D3(BJ)": 8.09}, "Hartree–Fock_orbitals_[binding_eV,kinetic_eV,electrons]": [[8.8, 45.6, 2, "moved to the ionisation energy"], [8.9, 45.0, 2], [10.2, 30.7, 4], [11.6, 33.4, 2], [14.8, 30.7, 2], [15.2, 36.8, 4], [15.8, 37.1, 4], [16.5, 52.2, 4], [17.0, 51.7, 6], [17.3, 48.4, 4], [17.6, 49.1, 2], [18.4, 47.8, 2], [20.1, 26.2, 2], [21.0, 36.8, 4], [21.4, 68.1, 4], [22.0, 62.1, 2], [27.1, 41.4, 4], [32.7, 38.8, 2], [40.5, 77.2, 6], [50.6, 49.1, 6], [81.7, 32.7, 2], [307.7, 436.0, 16], [561.5, 794.4, 6]], "BEB_cross_section_Å²": {"8 eV": 0.021, "10 eV": 0.544, "12 eV": 1.69, "15 eV": 3.52, "20 eV": 7.5, "30 eV": 14.6, "50 eV": 21.0, "70 eV": 22.9, "100 eV": 22.8, "200 eV": 18.7, "500 eV": 11.3, "1000 eV": 6.96}, "its_peak": {"eV": 82, "Å²": 23.0}, "BEB_rate_coefficient_for_Maxwellian_electrons_m³_per_s": {"kT = 2 eV": {"value": 8.5e-16, "with_the_methods'_highest_and_lowest_ionisation_energies": [7.9e-16, 8.5e-16]}, "kT = 3 eV": {"value": 5.4e-15, "with_the_methods'_highest_and_lowest_ionisation_energies": [5.2e-15, 5.4e-15]}, "kT = 5 eV": {"value": 3e-14, "with_the_methods'_highest_and_lowest_ionisation_energies": [3e-14, 3e-14]}, "kT = 10 eV": {"value": 1.5e-13, "with_the_methods'_highest_and_lowest_ionisation_energies": [1.5e-13, 1.5e-13]}}, "on_G₀W₀'s_levels": {"G₀W₀_levels_[binding_eV,kinetic_eV,electrons,make-up]": [[7.9, 47.7, 4, "63% Mo 4d, 20% O 2p"], [9.9, 32.5, 4, "80% C 2p"], [10.8, 38.0, 2, "41% Mo 4d, 30% H 1s"], [13.4, 34.5, 2, "77% C 2p"], [13.8, 37.6, 4, "76% C 2p"], [14.1, 42.5, 4, "53% C 2p"], [14.5, 46.2, 2, "40% C 2p, 29% O 2p"], [14.7, 51.6, 2, "47% O 2p, 30% C 2p"], [15.1, 51.9, 8, "57% O 2p, 31% C 2p"], [15.6, 48.7, 6, "48% O 2p, 34% C 2p"], [18.2, 38.0, 2, "41% C 2p, 21% H 1s"], [18.2, 56.4, 2, "36% O 2p"], [18.3, 67.7, 2, "48% O 2p, 21% C 2s"], [18.6, 58.8, 2, "33% O 2p, 28% C 2s"], [18.7, 37.7, 4, "47% C 2p, 25% C 2s"], [23.2, 42.3, 4, "55% C 2s, 29% C 2p"], [27.6, 39.4, 2, "62% C 2s, 24% C 2p"], [34.0, 78.3, 6, "57% O 2s"], [45.0, 49.2, 6, "96% Mo 4p", "DFT's"], [72.0, 33.0, 2, "93% Mo 4s", "DFT's"], [281.5, 435.4, 16, "99% C 1s", "DFT's"], [524.7, 793.7, 6, "100% O 1s", "DFT's"]], "BEB_cross_section_Å²": {"8 eV": 0.0211, "10 eV": 0.768, "12 eV": 2.12, "15 eV": 4.36, "20 eV": 9.8, "30 eV": 18.0, "50 eV": 25.0, "70 eV": 26.8, "100 eV": 26.4, "200 eV": 21.5, "500 eV": 12.9, "1000 eV": 7.88}, "its_peak": {"eV": 78, "Å²": 26.9}, "BEB_rate_coefficient_for_Maxwellian_electrons_m³_per_s": {"kT = 2 eV": 1.1e-15, "kT = 3 eV": 7e-15, "kT = 5 eV": 3.9e-14, "kT = 10 eV": 1.9e-13}, "agreement": "Its first level, at 7.87 eV, is within 1% of ωB97M-V's vertical ionisation energy. Its peak is 17% above that on Hartree–Fock's levels, and its rate at kT = 3 eV is 28% above theirs."}, "in_ωB97M-V": {"dipole_moment_D": 3.72, "mean_polarisability_Å³": 20.2}, "atoms_in_ωB97X-D3(BJ)_Å": "Mo 0.000 0.000 0.000; C 1.536 1.379 1.045; C 0.918 0.565 2.049; C 1.280 -0.789 1.797; C 2.116 -0.815 0.646; C 2.274 0.521 0.181; H 1.485 2.465 0.977; H 0.310 0.920 2.880; H 0.980 -1.654 2.387; H 2.558 -1.704 0.198; H 2.868 0.831 -0.678; H 0.018 -1.313 -1.080; C -0.121 0.514 -1.908; O -0.143 0.797 -3.020; C -1.512 1.288 0.141; O -2.381 2.032 0.226; C -1.469 -1.300 0.271; O -2.287 -2.086 0.444", "run_times": ["ωB97X-D3(BJ) relaxations of a neutral species, with its vibrations, and its single points in four functionals and with spin–orbit coupling, and its ions at that structure, its Hartree–Fock orbitals and its dipole in small fields, in PySCF (18 atoms): 1,885 s on 16 vCPUs (AMD EPYC).", "ωB97X-D3(BJ) single points of a neutral and its cation, with the neutral's Hartree–Fock orbitals and G0W0 levels, in PySCF (18 atoms): 241 s on 16 vCPUs (Intel Xeon)."]}